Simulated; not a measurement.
{"formula": "K3NaPa2Te6", "space_group": "C2/m", "property": "orbital make-up of the electronic states", "method": {"name": "r²SCAN+rVV10, with Löwdin's projections of the states", "program": "our DFT code", "known_error": "In our tests on 61 crystals, our DFT code and VASP agreed within 0.05 eV on a centre and 1 point on a share nine times in ten, but another choice of orbitals often changes a share by 10 to 60% of itself, and typically moves a centre by 0.1 eV, or by 0.3 for an early metal's d and 0.7 for a metal's p."}, "notes": ["Our DFT code projects the states on free atoms' orbitals, made orthogonal by Löwdin's method, and our own script averages over energy, so counts and shares are approximate.", "A shell's centre is the mean energy of the middle 80% of its filled states, over all its element's atoms, and its marks are the means around their 10% and 90% points. Its count includes its share of the bonds, so a formally empty shell has one too.", "Energies are from the valence-band top, and states are counted down to −12 eV, or −17 for K 3p, Pa 6d, Te 5s and Te 5p. A shell may have gaps between its marks, so its centre is a mean and needn't be a level. Weight in a distant band can pull a mark far out, and the centre too.", "In reality the 5f states of Pa are much changed by spin–orbit coupling and by correlation, which are left out, so their figures are only a rough guide.", "The shares of the highest filled and the lowest empty state are means over any states that are degenerate with them. Those within 0.3 eV can differ, since a flatter band nearby can outweigh that state.", "The rest of the states lies in shells that aren't named, such as most elements' outer s, or in no orbital, as between the atoms. Most metals' empty p shells aren't projected on, so their neighbours' counts and shares take in part of that weight.", "The d shell of Pa is wide enough to take in part of the neighbours' states, so its weight in the filled states can be too high.", "These states are calculated without spin–orbit coupling, which would split Te 5p.", "The remaining notes are on the crystal's structure and ground state.", "Few compounds of Pa have been made, so a missing competing phase is likelier than usual.", "A partly filled 5f shell has several states in r²SCAN, and a calculation can end in one that is up to 0.1 eV per atom above the lowest, with another gap and another ranking of the magnetic orders.", "Spin–orbit coupling, which is left out, splits the 5f bands of protactinium, and may change the band gap markedly.", "With moments on an open 5f shell, the gap in r²SCAN+rVV10 was typically one to two thirds of HSE06's in our tests, both without spin–orbit coupling, which may narrow them.", "r²SCAN+rVV10 can choose the wrong magnetic order, or give one to a crystal that really has none."], "caution": "The crystal's structure or ground state is in some doubt; see the notes after the results.", "structure": {"cell": {"a": 7.927, "b": 13.729, "c": 8.459, "beta": 108.14}, "sites": [["K", "2a", 0, 0, 0], ["K", "4g", 0, 0.3406, 0], ["Na", "2d", 0, 0.5, 0.5], ["Pa", "4h", 0, 0.1676, 0.5], ["Te", "4i", 0.2218, 0, 0.7121], ["Te", "8j", 0.2472, 0.325, 0.7156]], "relaxed_in": "r²SCAN+rVV10", "starting_structure": "a calculated one from the Alexandria database"}, "values": {"filled_shells": {"K 3p": {"electrons_per_atom": 6.0, "centre_eV": -14.4, "lower_mark_eV": -14.5, "upper_mark_eV": -14.4}, "Pa 6d": {"electrons_per_atom": 2.5, "centre_eV": null, "lower_mark_eV": null, "upper_mark_eV": -1.9}, "Pa 5f": {"electrons_per_atom": 1.8, "centre_eV": -0.68, "lower_mark_eV": -2.2, "upper_mark_eV": 0.0}, "Te 5s": {"electrons_per_atom": 1.7, "centre_eV": -10.65, "lower_mark_eV": -11.0, "upper_mark_eV": -10.2}, "Te 5p": {"electrons_per_atom": 4.7, "centre_eV": -2.23, "lower_mark_eV": -3.3, "upper_mark_eV": -1.4}}, "shares_within_0.3_eV_of_the_valence_band_top_percent": {"Pa 5f": 99, "Te 5p": 1}, "shares_within_0.3_eV_of_the_conduction_band_bottom_percent": {"Pa 5f": 83, "Pa 6d": 8, "Te 5p": 6, "Te 5s": 1, "the rest": 3}, "shares_of_the_highest_filled_state_percent": {"Pa 5f": 99, "Te 5p": 1}, "shares_of_the_lowest_empty_state_percent": {"Pa 5f": 66, "Pa 6d": 25, "Te 5p": 4, "the rest": 5}}, "ground_state": {"method": "r²SCAN+rVV10", "program": "our DFT code", "energy_above_hull_meV_per_atom": 0, "magnetic_order": "antiferromagnetic"}, "notes_on_the_results": {"notes": ["Part of Pa 6d lies far down, among the s bands, which pull its lower mark down to −10.7 eV, and can pull its centre too, which comes out at −3.57 eV, so neither is given as a value.", "The highest energy at which K 3p holds most of the states is −14.31 eV, and the next band begins 2.95 eV above that.", "The remaining notes are on the crystal's structure and ground state.", "The ground state's moments on protactinium are the spins alone, without the orbital moments that spin–orbit coupling brings. The real moments on protactinium, and their order, may be quite different, or they may vanish."]}, "run_times": {"this_property": ["Our DFT code, r²SCAN+rVV10 single point with density of states (12 atoms, 100 k-points, 567-point k-mesh for the density of states, spin-polarised): 3.7 min on 16 vCPUs (AMD EPYC)."]}}